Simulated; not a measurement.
{"formula": "ScIn2Ga", "space_group": "P4/mmm", "property": "electric field gradients and quadrupole couplings", "method": {"name": "r²SCAN", "program": "dft", "known_error": "In our tests on 74 crystals, 83 quadrupole couplings of various elements lay typically 10% from the measured ones, and within 25% four times in five, though small ones can be far off."}, "notes": ["The gradients are for atoms at rest. Vzz is the tensor's principal value of largest size. A coupling is the size of eQVzz/h, for the isotope's tabulated quadrupole moment Q (Stone, IAEA, INDC(NDS)-0833, 2021).", "Spin–orbit coupling is left out, which can move the gradients at and beside In. In our tests it moved some heavy elements' by next to nothing, and Bi's in Bi₂Se₃ by over half."], "caution": "Some of these results are doubtful; see the notes after them.", "values": {"sites": {"Sc": {"Vzz_1e21_V_per_m2": 0.3, "asymmetry": 0.0, "isotope": "45Sc", "quadrupole_coupling_size_MHz": 1.57, "highest_NQR_line_MHz": 0.337}, "In": {"Vzz_1e21_V_per_m2": 10.0, "asymmetry": 0.32, "isotope": "115In", "quadrupole_coupling_size_MHz": 187, "highest_NQR_line_MHz": 31.0}, "Ga": {"Vzz_1e21_V_per_m2": 6.97, "asymmetry": 0.0, "Vzz_axis": "along c", "isotope": "69Ga", "quadrupole_coupling_size_MHz": 28.8, "highest_NQR_line_MHz": 14.4}}}, "structure": {"cell": {"a": 4.321, "c": 4.462}, "sites": [["Sc", "1a", 0, 0, 0], ["In", "2e", 0, 0.5, 0.5], ["Ga", "1c", 0.5, 0.5, 0]], "relaxed_in": "r²SCAN", "starting_structure": "a calculated one from the Alexandria database"}, "ground_state": {"method": "r²SCAN", "program": "dft", "energy_above_hull_meV_per_atom": 39, "magnetic_order": "none"}, "notes_on_the_results": {"notes": ["By Löwdin's projections, Ga's p orbital along the axis of Vzz holds 0.59 electrons, and the two across it 0.79 each on average. These counts move charge from anions to cations, so they compare only between sites with like neighbours, and to about 0.03 electron. In our tests such counts followed large changes of a gradient, but not always those of about 10%.", "At Sc and In, a coarser mesh of k-points may change the gradient by up to a quarter, or by 0.04 × 10²¹ V/m² where it is small."]}, "run_times": {"this_property": ["r²SCAN single point with electric field gradients (4 atoms, 12,274 k-points): 16 s on 16 vCPUs (AMD EPYC).", "r²SCAN single point with electric field gradients (4 atoms, 4,704 k-points): 24 s on 4 vCPUs (AMD EPYC).", "r²SCAN single point (4 atoms, 2,420 k-points): 17 s on 4 vCPUs (AMD EPYC).", "Together these used 7.0 vCPU-minutes."]}}